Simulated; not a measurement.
{"formula": "PmCl3", "space_group": "P6_3/mmc", "property": "band gap", "method": {"name": "HSE06, without phonons or spin–orbit coupling", "program": "our DFT code"}, "notes": ["Real 4f levels can lie within the gap, and absorb light below it.", "The remaining notes are on the crystal's structure and ground state.", "Pm is calculated as trivalent, with its 4f electrons held in the core, so their moment and levels are left out. Its PAW file is pslibrary's, regenerated with an added f projector that was set by agreement with VASP."], "structure": {"cell": {"a": 8.931, "c": 3.749}, "sites": [["Pm", "2c", "1/3", "2/3", 0.25], ["Cl", "6h", 0.7956, 0.5912, 0.25]], "relaxed_in": "r²SCAN+rVV10", "starting_structure": "a calculated one from the Materials Project"}, "values": {"band_gap_eV": 4.41, "gap_type": "direct", "valence_top_at": "Γ", "conduction_bottom_at": "Γ", "least_direct_gap_eV": 4.41}, "ground_state": {"method": "r²SCAN+rVV10", "program": "our DFT code", "energy_above_hull_meV_per_atom": 195, "band_gap_eV": 3.53, "magnetic_order_without_4f_moments": "none"}, "notes_on_the_results": {"notes": ["The remaining notes are on the crystal's structure and ground state.", "The crystal lies 195 meV per atom above another structure of this formula, one built by analogy with a form of CeCl₃, in space group P6_3/m."], "on_the_method": {"known_error": "In our tests on ten ionic halides to which it gave 4 to 6 eV, HSE06 was 1.1 to 2.6 eV narrower than the measured band gap."}}, "run_times": {"this_property": ["Our DFT code, HSE06 single point with band energies (8 atoms, 45 k-points, bands at 3 k-points): 17 s on 16 vCPUs (AMD EPYC)."]}}